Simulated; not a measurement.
{"formula": "C4H5GdN2O7S", "space_group": "P2_1/c", "property": "relaxed structure and formation energy", "method": {"name": "r²SCAN+rVV10", "program": "dft", "known_error": "On molecular and organic crystals with hydrogen in our tests, none with a Hubbard U, it put 14 formation energies 0.1 eV per atom below their measured enthalpies, and made volumes 5% too small, on average. Its competing phases and elements may have used any of our builds. Put on one zero, their energies agreed within 0.13 meV per atom in nine of ten, but about one magnetic run in fifty ended in another state."}, "notes": ["The hull is built from a list of measured and predicted phases of these elements, in the same method. Most of those were relaxed by a learned potential and then loosely by DFT, which in a few left the potential's cell as it was.", "The formation energy leaves out zero-point energy, which matters with so much hydrogen, and in our tests those of compounds rich in N–H bonds lay 0.06 to 0.19 eV per atom below their measured enthalpies.", "An organic compound can lie far above the hull and still keep, since its bonds change only over high barriers.", "The groups are judged by their atoms' distances, and leave out bonds to metals.", "A label such as C1 counts that element's sites, in the structure's order.", "Our list of phases has no other structure of this formula, so none was compared.", "The gap in r²SCAN+rVV10 is typically 20 to 30% too narrow, by our tests.", "r²SCAN+rVV10 can choose the wrong magnetic order, or give one to a crystal that really has none."], "caution": "Some of these results are doubtful; see the notes after them.", "values": {"formation_energy_eV_per_atom": -1.188, "energy_above_hull_meV_per_atom": 96, "cohesive_energy_eV_per_atom": 5.16, "band_gap_eV": 3.87, "gap_is_direct": true, "least_direct_gap_eV": 3.87, "density_g_per_cm3": 3.06, "volume_Å3_per_atom": 10.37, "magnetic_order": "ferromagnetic", "kind_of_order_is_decided_in_this_method": false, "net_moment_μB_per_formula_unit": 7.0, "covalent_groups_of_non_metals_per_formula_unit": {"C4H3N2O2": 1, "H2O": 1, "SO4": 1}, "dimensions_of_bonding": 2, "is_polar": false, "nearest_neighbours_Å": {"O–H": 0.98, "N–H": 1.01, "C–H": 1.07, "C–O": 1.26, "C–N": 1.32, "C–C": 1.37, "O–S": 1.46, "Gd–O": 2.32}, "neighbours": {"Gd": "7 O at 2.32 to 2.49 Å and 1 N at 2.48 Å", "C1": "2 O at 1.26 and 1.27 Å (125° apart) and 1 C at 1.46 Å", "C2": "2 C at 1.37 and 1.46 Å and 1 N at 1.38 Å", "C3": "1 H at 1.07 Å, 1 N at 1.36 Å and 1 C at 1.37 Å (N–C–C 105°)", "C4": "1 H at 1.07 Å and 2 N at 1.32 and 1.35 Å (N–C–N 110°)", "O1": "2 H at 0.98 Å (109° apart) and 1 Gd at 2.37 Å", "O2": "1 S at 1.50 Å and 2 Gd at 2.37 and 2.49 Å", "O3 and O6": "1 S at 1.47 to 1.49 Å and 1 Gd at 2.32 to 2.44 Å", "O4 and O7": "1 C at 1.26 to 1.27 Å and 1 Gd at 2.32 to 2.42 Å", "O5": "1 S at 1.46 Å", "N1": "2 C at 1.32 and 1.38 Å (106° apart) and 1 Gd at 2.48 Å", "N2": "1 H at 1.01 Å and 2 C at 1.35 and 1.36 Å (C–N–C 109°)", "H1 and H2": "1 O at 0.98 Å, facing 1 O at 1.80 to 1.84 Å (O–H···O 161 to 162°)", "H3": "1 N at 1.01 Å, facing 1 O at 2.17 Å (N–H···O 126°)", "H4 and H5": "1 C at 1.07 Å", "S": "4 O at 1.46 to 1.50 Å"}, "lowest_mixture_of_other_formulas": [{"formula": "(NH4)2SO4", "space_group": "Pna2_1", "share_of_atoms": 0.469, "formation_energy_eV_per_atom": -0.92, "structure_is_from": "the Materials Project"}, {"formula": "Gd2(CO3)3", "space_group": "I2_13", "share_of_atoms": 0.35, "formation_energy_eV_per_atom": -2.431, "structure_is_by_analogy": true}, {"formula": "C", "share_of_atoms": 0.125}, {"formula": "N2", "space_group": "P4_2/mnm", "share_of_atoms": 0.037, "formation_energy_eV_per_atom": -0.047, "structure_is_from": "the Materials Project"}, {"formula": "S", "share_of_atoms": 0.019}], "energy_above_that_mixture_meV_per_atom": 96}, "measured": ["Measured at an unlisted temperature: a = 11.207 Å, b = 6.525 Å, c = 12.182 Å and β = 107.91° (Sun and Yang, Dalton Transactions, 2007; COD 7005853). The relaxed volume is 2.2% smaller. In the measured cell, the relaxed fractional coordinates put every atom but H within 0.06 Å of its measured place, and every H within 0.26 Å. A measured place of H is often rough, above all where it was found with X-rays, which hardly see H and put it too near the atom that it is bonded to.", "Measured: volume 10.60 Å³/atom (293 K, diffraction)."], "structure": {"cell": {"a": 11.104, "b": 6.478, "c": 12.109, "beta": 107.8}, "sites": [["Gd", "4e", 0.1615, 0.1366, 0.1065], ["C", "4e", 0.2767, 0.2236, 0.8917], ["C", "4e", 0.391, 0.2341, 0.9918], ["C", "4e", 0.4838, 0.7375, 0.9986], ["C", "4e", 0.4927, 0.2277, 0.1745], ["O", "4e", 0.0415, 0.0196, 0.226], ["O", "4e", 0.0514, 0.6807, 0.5104], ["O", "4e", 0.1331, 0.0075, 0.6007], ["O", "4e", 0.178, 0.1562, 0.9121], ["O", "4e", 0.1978, 0.6203, 0.9394], ["O", "4e", 0.2638, 0.7001, 0.6256], ["O", "4e", 0.2824, 0.2194, 0.2942], ["N", "4e", 0.3782, 0.2124, 0.1007], ["N", "4e", 0.4215, 0.7435, 0.8828], ["H", "4e", 0.0365, 0.0593, 0.8085], ["H", "4e", 0.0807, 0.5273, 0.8055], ["H", "4e", 0.327, 0.7236, 0.8474], ["H", "4e", 0.433, 0.7177, 0.0605], ["H", "4e", 0.4826, 0.7203, 0.2328], ["S", "4e", 0.1632, 0.6758, 0.0423]], "relaxed_in": "r²SCAN+rVV10", "before_relaxation": {"source": "a measured one from the Crystallography Open Database", "space_group": "P2_1/c", "cell": {"a": 11.207, "b": 6.525, "c": 12.182, "beta": 107.91}, "sites": [["Gd", "4e", 0.1611, 0.1412, 0.1059], ["C", "4e", 0.2749, 0.2226, 0.8922], ["C", "4e", 0.3905, 0.2358, 0.9909], ["C", "4e", 0.4873, 0.7402, 0.9997], ["C", "4e", 0.4944, 0.2291, 0.1735], ["O", "4e", 0.0425, 0.0242, 0.2255], ["O", "4e", 0.0523, 0.6818, 0.5106], ["O", "4e", 0.1342, 0.0019, 0.6031], ["O", "4e", 0.1778, 0.1592, 0.9126], ["O", "4e", 0.198, 0.6236, 0.9436], ["O", "4e", 0.2598, 0.6959, 0.6267], ["O", "4e", 0.2806, 0.2224, 0.2939], ["N", "4e", 0.3763, 0.2153, 0.1007], ["N", "4e", 0.424, 0.7414, 0.8842], ["H", "4e", 0.0199, 0.0402, 0.8144], ["H", "4e", 0.0721, 0.5346, 0.79], ["H", "4e", 0.3444, 0.7258, 0.8539], ["H", "4e", 0.453, 0.7257, 0.0598], ["H", "4e", 0.4844, 0.7194, 0.2466], ["S", "4e", 0.163, 0.6788, 0.0444]]}}, "notes_on_the_results": {"notes": ["DFT reaches this structure both by itself and after a learned potential has taken the relaxation's first steps. No distortion of lower symmetry was looked for, except any that an order of spins or orbitals brings, so the crystal may be unstable against one.", "The lowest orders that were compared lie within 1 meV per magnetic atom of each other, so in this method the crystal would order only below about 10 K, if at all, unless other pairs of spins couple more strongly.", "Through its 7 O and 1 N, Gd shares edges with 1 Gd and 1 S, and corners with 2 S. Through its 4 O, S shares an edge with 1 Gd, and corners with 2 Gd. That count leaves out C.", "The strongest bonds, judged by their lengths, form layers, and the shortest contact between those is O–H at 2.17 Å. Between atoms other than H it is O–N at 2.88 Å.", "The formation energy is relative to ferromagnetic hcp Gd, graphite, O₂ molecules, N₂ molecules, H₂ molecules and orthorhombic S₈.", "The relaxed crystal is itself among the listed phases, and the Materials Project or the COD lists a sample in its space group.", "The magnetic order is undecided, since the lowest states are too close to rank with confidence.", "The band gap is direct, at the zone-boundary point k = (0.5, 0, 0). Both edges of the gap belong to the minority spin. Here k is in the reciprocal axes of the conventional cell."]}, "run_times": {"relaxation_and_ground_state": ["The learned potential PET-OMat, first guess at the structure, which DFT may not use (80 atoms): 51 s on 4 vCPUs (AMD EPYC).", "r²SCAN+rVV10 single point, 14 runs (spin-polarised): from 12 s (80 atoms, 12 k-points, light settings) to 38 s (160 atoms, 6 k-points, light settings) on 16 vCPUs (AMD EPYC), summing to 5.8 min.", "r²SCAN+rVV10 relaxation, 5 runs (80 atoms, spin-polarised): from 42 s (12 k-points, 7 steps) to 1.9 min (50 k-points, 2 steps) on 16 vCPUs (AMD EPYC), summing to 6.3 min.", "r²SCAN+rVV10 single point with band energies, 3 runs (80 atoms, 50 k-points, spin-polarised): from 79 s (bands at 24 k-points) to 93 s (bands at 48 k-points) on 16 vCPUs (AMD EPYC), summing to 4.2 min.", "Together these used 4.4 vCPU-hours."]}}